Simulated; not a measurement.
{"material": "amorphous SiO₂/largely crystalline HfO₂ with an oxide layer of 75% Mg and 25% Y", "family": "dipole layers between amorphous silica and largely crystalline hafnia", "design": {"dopant": "Mg", "codopant": "Y", "share": 25}, "added_cations_1e14_per_cm2": {"Mg": 5.44, "Y": 1.81}, "method": "Learned potentials made this structure. NEP89 quenched the two films, and PET-MAD relaxed them, and then, with every mass set to 25 u, melted the middle of the stack at 5000 K, held it at 3200 K for 4.5 ps, cooled it to 1400 K in 9 ps and then to 100 K, and relaxed it. r²SCAN at 500 eV (PAW, Γ point, dipole correction) then relaxed it for up to 12 steps, towards 0.12 eV/Å. Atoms tagged 0 stayed where the potentials put them, and those tagged 2 moved as one body. The undoped stacks' and crystalline oxides' values were calculated beforehand in the DFT code, with the same PAW files. A threshold shift is the vacuum step of a blank, which is the same stack with a layer of HfO₂, less this stack's.", "check_against_measurements": "This method missed its check: for six elements, differences between mean shifts were 0.32 V off, where 0.25 was allowed and predicting no change gives 0.44. That supports a large change's direction, and not its size. The other quantities are unchecked. Measured with Y alone, in other stacks: −0.14 V for 0.1 nm of its oxide, and −0.22 V for 0.7 nm (Zheng et al., IEEE Transactions on Electron Devices, 2022).", "limits": "There is no silicon channel, gate metal or fixed charge, and the layer was put at the interface by hand. The potentials have no explicit long-range electrostatics. PET-MAD's energies favour large dipoles more than r²SCAN's do, so it probably exaggerates differences between layers. The slab's free faces can set its gap. The melt's height is fixed by an assumed volume for each oxide, which the added thickness mostly repeats.", "note": "This is one small glass. Its step scatters from glass to glass by 0.6 to 1.2 V, depending on the layer, so only the mean of many is a prediction. A state's shares are as the DFT code divides it among the atoms, and another division would give other shares.", "zero_of_the_shifts": "The blank only adds HfO₂ to HfO₂, which should shift nothing, yet its vacuum step lies 0.26 ± 0.05 V from that of the stack with no layer, for an unknown cause. So the zero of these shifts is unsure by about that much, and those from the blank were mostly more negative than the measured ones.", "threshold_shift_of_all_cells_V": {"mean": -0.3, "standard_error": 0.068, "cells": 128, "mean_from_the_stack_with_no_layer": -0.035}, "r2SCAN": {"vacuum_step_hafnia_less_silica_eV": -1.865, "slab_gap_eV": 3.841, "highest_filled_state_shares": {"O": 0.94, "Si": 0.04, "Hf": 0.0, "Mg": 0.01, "Y": 0.0}, "lowest_empty_state_shares": {"O": 0.39, "Si": 0.0, "Hf": 0.6, "Mg": 0.0, "Y": 0.0}, "threshold_shift_V": 0.036, "largest_force_left_eV_per_angstrom": 0.106, "dopants": {"Mg": {"effective_coordination_number": 3.91, "oxygen_bond_angstrom": 1.989, "share_of_its_oxygens_on_Si": 0.69, "share_of_its_oxygens_on_Hf": 0.44}, "Y": {"effective_coordination_number": 4.86, "oxygen_bond_angstrom": 2.255, "share_of_its_oxygens_on_Si": 0.1, "share_of_its_oxygens_on_Hf": 0.9}}, "Si_O_Si_bridges": 40, "oxygens_on_one_Si": 16, "O_O_bonds": 0}, "structure_from_the_learned_potentials": {"cell_angstrom": [10.5, 10.5, 28.0], "elements": "O O Si O O Si O O O O Si Si O Si O O Si Si Si O Si O O O Si Si O O O O Si Si O O O O Si O O O O O Si O Si Si O Si O O O O Si O O O O O O O O Si O Si Si Si O O Si O O O O O Hf O O O O O O Hf Hf Hf Hf O Hf Hf O O O O O O O Hf O Hf O O O O O O Hf O Hf Hf O O Hf O Hf O O O O O Hf Hf Hf O O Hf O O O Hf O O O Hf Hf O O Hf O O O O Hf Hf O O Mg Y Mg O O Mg O Mg Mg O O O Y O O Mg O", "tags": "10011100110111100111001010010100011010000001010000110001011001111111010121122121211112211111222221211221122211222122111111112222111221221211222211111111111111111", "positions_angstrom": [[1.384, 5.392, 11.814], [4.109, 6.675, 7.309], [1.584, 4.051, 7.832], [9.565, 0.009, 11.824], [4.301, 6.697, 10.236], [1.59, 4.032, 11.016], [2.352, 7.379, 5.555], [8.678, 5.124, 7.449], [4.231, 1.567, 10.099], [8.792, 3.77, 9.54], [1.629, 8.667, 6.276], [6.173, 5.83, 13.308], [6.969, 4.591, 13.939], [1.441, 9.123, 9.357], [6.763, 7.224, 13.971], [1.655, 8.47, 7.902], [7.398, 9.168, 8.365], [0.805, 6.695, 14.999], [8.278, 0.979, 12.366], [5.783, 0.095, 14.508], [3.836, 0.393, 6.134], [2.869, 3.189, 7.364], [4.56, 5.68, 13.836], [0.127, 3.354, 7.668], [4.276, 2.675, 11.251], [7.943, 5.652, 6.085], [7.91, 9.407, 5.265], [10.387, 9.256, 9.645], [6.96, 10.434, 7.445], [2.152, 8.203, 10.503], [5.672, 6.67, 7.728], [6.789, 10.482, 5.824], [5.194, 10.15, 5.584], [2.093, 0.105, 9.417], [9.894, 6.084, 14.432], [5.534, 3.272, 6.49], [9.24, 9.255, 10.764], [0.074, 8.82, 5.788], [6.182, 8.06, 8.424], [6.534, 6.389, 6.397], [7.602, 4.289, 5.212], [2.514, 9.981, 5.882], [3.943, 3.288, 6.134], [4.348, 9.432, 9.917], [9.007, 8.393, 5.991], [3.771, 8.144, 10.76], [3.984, 0.674, 7.739], [2.973, 6.073, 6.303], [8.116, 2.613, 7.115], [3.692, 1.853, 5.38], [0.295, 3.017, 11.083], [1.846, 4.298, 9.422], [9.042, 3.619, 7.963], [3.614, 4.779, 5.48], [7.008, 1.477, 5.18], [4.998, 3.981, 10.64], [8.846, 6.849, 5.438], [2.803, 3.156, 11.691], [9.097, 4.639, 12.161], [8.65, 8.45, 7.589], [5.913, 5.393, 8.696], [3.7, 0.312, 9.286], [8.223, 2.263, 11.424], [9.236, 3.461, 11.065], [4.794, 1.281, 13.929], [5.412, 5.494, 10.306], [9.481, 8.006, 11.779], [6.272, 5.925, 11.658], [7.038, 2.917, 5.949], [7.878, 9.426, 9.889], [1.665, 5.462, 7.054], [4.895, 2.56, 14.986], [0.349, 5.987, 22.814], [3.189, 0.365, 16.778], [1.746, 4.284, 18.78], [7.989, 7.728, 20.805], [5.269, 0.732, 21.0], [4.227, 5.904, 19.189], [8.034, 2.476, 22.76], [9.281, 6.147, 19.176], [0.344, 2.487, 22.819], [3.372, 7.378, 14.018], [10.468, 7.676, 18.287], [1.934, 1.007, 15.305], [5.175, 4.328, 18.369], [0.342, 9.489, 22.82], [6.742, 4.227, 22.387], [7.358, 7.359, 18.717], [9.22, 2.161, 19.071], [1.26, 9.302, 18.499], [8.588, 7.626, 17.193], [5.493, 0.671, 18.142], [7.989, 4.225, 20.802], [8.034, 9.473, 22.766], [5.268, 4.232, 20.997], [1.491, 7.738, 22.391], [0.019, 0.735, 21.003], [3.469, 0.876, 18.685], [2.739, 7.744, 20.804], [4.219, 2.68, 19.223], [1.292, 7.773, 13.825], [7.989, 0.724, 20.807], [5.268, 7.736, 20.999], [6.858, 2.959, 18.305], [3.557, 4.213, 15.391], [0.017, 7.737, 21.004], [4.153, 2.483, 21.286], [6.74, 7.728, 22.39], [3.921, 9.518, 19.251], [3.321, 0.609, 13.952], [1.489, 0.737, 22.394], [8.039, 5.972, 22.76], [9.405, 2.482, 21.289], [3.866, 8.178, 15.693], [5.592, 2.481, 22.814], [2.785, 9.489, 22.765], [6.911, 5.475, 18.488], [1.654, 1.979, 18.771], [8.632, 4.163, 18.15], [9.152, 0.379, 15.352], [0.212, 0.58, 18.619], [8.57, 1.621, 13.893], [3.099, 4.228, 17.366], [7.339, 1.083, 18.687], [2.74, 4.235, 20.801], [2.79, 5.987, 22.755], [2.787, 2.49, 22.763], [9.407, 5.981, 21.288], [0.581, 7.45, 16.387], [9.263, 9.524, 19.152], [1.497, 6.353, 18.719], [9.403, 9.484, 21.292], [6.738, 0.727, 22.392], [5.808, 8.158, 17.865], [5.596, 5.981, 22.811], [4.157, 5.984, 21.283], [8.406, 3.931, 16.184], [0.019, 4.232, 21.003], [0.09, 4.154, 17.871], [7.85, 0.397, 16.914], [1.494, 4.235, 22.389], [4.152, 9.485, 21.29], [5.592, 9.48, 22.818], [2.74, 0.741, 20.808], [6.586, 3.529, 15.53], [3.272, 7.694, 18.369], [6.796, 9.142, 13.471], [0.449, 0.111, 14.337], [4.075, 8.252, 12.364], [10.383, 9.146, 13.228], [2.089, 2.922, 15.126], [8.891, 4.281, 14.152], [8.386, 7.312, 15.249], [5.301, 4.65, 16.428], [2.198, 5.813, 15.024], [0.138, 0.873, 16.685], [5.265, 9.775, 16.485], [5.068, 2.013, 12.502], [7.078, 10.487, 12.231], [10.227, 6.23, 12.191], [8.67, 9.137, 14.518]]}, "structure_after_r2SCAN": {"cell_angstrom": [10.5, 10.5, 28.0], "elements": "O O Si O O Si O O O O Si Si O Si O O Si Si Si O Si O O O Si Si O O O O Si Si O O O O Si O O O O O Si O Si Si O Si O O O O Si O O O O O O O O Si O Si Si Si O O Si O O O O O Hf O O O O O O Hf Hf Hf Hf O Hf Hf O O O O O O O Hf O Hf O O O O O O Hf O Hf Hf O O Hf O Hf O O O O O Hf Hf Hf O O Hf O O O Hf O O O Hf Hf O O Hf O O O O Hf Hf O O Mg Y Mg O O Mg O Mg Mg O O O Y O O Mg O", "tags": "10011100110111100111001010010100011010000001010000110001011001111111010121122121211112211111222221211221122211222122111111112222111221221211222211111111111111111", "positions_angstrom": [[1.165, 5.376, 11.776], [4.109, 6.675, 7.309], [1.584, 4.051, 7.832], [9.319, -0.061, 11.821], [4.189, 6.711, 10.147], [1.439, 4.011, 11.001], [2.352, 7.379, 5.555], [8.678, 5.124, 7.449], [4.103, 1.601, 10.074], [8.747, 3.792, 9.521], [1.629, 8.667, 6.276], [5.824, 5.804, 13.233], [6.619, 4.564, 13.851], [1.381, 9.145, 9.336], [6.335, 7.201, 13.933], [1.655, 8.47, 7.902], [7.398, 9.168, 8.365], [0.461, 6.685, 14.889], [7.982, 0.904, 12.23], [5.378, 0.019, 14.357], [3.836, 0.393, 6.134], [2.869, 3.189, 7.364], [4.192, 5.619, 13.65], [0.127, 3.354, 7.668], [4.122, 2.71, 11.216], [7.943, 5.652, 6.085], [7.91, 9.407, 5.265], [10.331, 9.309, 9.634], [6.96, 10.434, 7.445], [2.067, 8.226, 10.494], [5.672, 6.67, 7.728], [6.789, 10.482, 5.824], [5.194, 10.15, 5.584], [2.031, 0.125, 9.377], [9.542, 6.083, 14.336], [5.534, 3.272, 6.49], [9.156, 9.222, 10.712], [0.074, 8.82, 5.788], [6.182, 8.06, 8.424], [6.534, 6.389, 6.397], [7.602, 4.289, 5.212], [2.514, 9.981, 5.882], [3.943, 3.288, 6.134], [4.281, 9.443, 9.899], [9.007, 8.393, 5.991], [3.684, 8.151, 10.708], [3.984, 0.674, 7.739], [2.973, 6.073, 6.303], [8.116, 2.613, 7.115], [3.692, 1.853, 5.38], [0.176, 2.954, 11.061], [1.795, 4.276, 9.43], [9.042, 3.619, 7.963], [3.614, 4.779, 5.48], [7.008, 1.477, 5.18], [4.842, 4.01, 10.602], [8.846, 6.849, 5.438], [2.664, 3.184, 11.709], [8.894, 4.493, 12.152], [8.65, 8.45, 7.589], [5.913, 5.393, 8.696], [3.638, 0.323, 9.267], [8.07, 2.144, 11.233], [9.105, 3.358, 11.028], [4.427, 1.244, 13.817], [5.297, 5.503, 10.251], [9.323, 7.925, 11.659], [6.103, 5.958, 11.614], [7.038, 2.917, 5.949], [7.807, 9.456, 9.873], [1.665, 5.462, 7.054], [4.473, 2.472, 14.929], [-0.186, 5.95, 22.615], [2.732, 0.308, 16.592], [1.287, 4.226, 18.573], [7.454, 7.691, 20.606], [4.734, 0.696, 20.801], [3.714, 5.864, 18.987], [7.499, 2.439, 22.56], [8.794, 6.109, 18.996], [-0.191, 2.45, 22.62], [3.03, 7.329, 13.86], [10.025, 7.636, 18.129], [1.524, 0.975, 15.109], [4.69, 4.296, 18.168], [-0.193, 9.452, 22.621], [6.207, 4.19, 22.188], [6.911, 7.331, 18.507], [8.709, 2.15, 18.898], [0.736, 9.308, 18.339], [8.184, 7.572, 17.008], [5.008, 0.627, 17.993], [7.454, 4.188, 20.602], [7.499, 9.436, 22.566], [4.734, 4.196, 20.798], [0.956, 7.701, 22.192], [-0.516, 0.698, 20.804], [2.974, 0.825, 18.494], [2.204, 7.707, 20.605], [3.709, 2.648, 19.024], [0.969, 7.742, 13.707], [7.454, 0.687, 20.608], [4.734, 7.699, 20.8], [6.359, 2.925, 18.077], [3.12, 4.154, 15.197], [-0.518, 7.7, 20.805], [3.618, 2.446, 21.087], [6.205, 7.691, 22.19], [3.414, 9.46, 19.042], [2.934, 0.617, 13.753], [0.954, 0.7, 22.195], [7.504, 5.935, 22.561], [8.87, 2.445, 21.089], [3.437, 8.121, 15.552], [5.058, 2.444, 22.615], [2.25, 9.452, 22.565], [6.425, 5.454, 18.301], [1.162, 1.944, 18.586], [8.157, 4.136, 18.009], [8.719, 0.327, 15.198], [-0.293, 0.571, 18.432], [8.2, 1.589, 13.754], [2.633, 4.162, 17.153], [6.851, 1.048, 18.486], [2.205, 4.198, 20.602], [2.255, 5.951, 22.556], [2.252, 2.454, 22.563], [8.872, 5.944, 21.088], [0.261, 7.48, 16.258], [8.716, 9.507, 18.966], [1.023, 6.306, 18.534], [8.868, 9.447, 21.092], [6.203, 0.691, 22.192], [5.361, 8.119, 17.677], [5.061, 5.944, 22.612], [3.622, 5.947, 21.083], [7.977, 3.897, 16.06], [-0.516, 4.195, 20.804], [-0.385, 4.128, 17.711], [7.37, 0.365, 16.725], [0.959, 4.198, 22.19], [3.617, 9.448, 21.09], [5.057, 9.444, 22.618], [2.205, 0.705, 20.608], [6.16, 3.494, 15.417], [2.796, 7.646, 18.111], [6.31, 9.084, 13.262], [0.051, 0.022, 14.245], [3.983, 8.234, 12.322], [10.02, 9.042, 13.192], [1.63, 2.892, 14.924], [8.538, 4.22, 14.09], [7.98, 7.282, 15.084], [4.847, 4.646, 16.24], [1.83, 5.78, 14.895], [-0.33, 0.907, 16.515], [4.827, 9.741, 16.331], [4.882, 2.031, 12.474], [6.763, 10.444, 12.08], [9.962, 6.135, 12.119], [8.274, 9.085, 14.359]]}, "run_times": ["melt and quench of 2 cells with the learned potential PET-MAD, 64 runs (161 atoms): 2,203 to 5,291 s each on 4 vCPUs (AMD EPYC, Intel Xeon).", "r²SCAN relaxation, 128 runs (161 atoms): 107 to 1,640 s each on 16 vCPUs (AMD EPYC, Intel Xeon).", "HSE06 single point, 4 runs (161 atoms): 355 to 599 s each on 16 vCPUs (AMD EPYC)."]}